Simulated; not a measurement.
{"formula": "Ra2AlCmO5", "space_group": "P2_1/m", "property": "refractive index and optical absorption", "method": {"name": "r²SCAN by independent particles, moved to HSE06's gap, without excitons, local fields, phonons or spin–orbit coupling", "program": "dft", "known_error": "We have no test on magnets, and in our tests on 54 other crystals with direct gaps over 1.2 eV, it missed the refractive index measured below the gap by 3% on average."}, "notes": ["In a magnet one shift for all transitions is crude, and those within an ion's own shell, which colour many such crystals, are missing. If p, d or f levels of Cm form a band edge, spin–orbit coupling mixes them, which can brighten a weak or forbidden transition, though not one that parity forbids, and can shrink the spread between polarisations. r²SCAN misplaces the f levels of Cm, so the transitions from or to them are unreliable.", "Spin–orbit coupling, which is left out, narrows the band gap by an estimated 0.41 eV, and may move the onsets by as much.", "The onsets share the error of HSE06's gap. We have no test on such magnets, and in our tests on four magnetic dioxides of actinides HSE06 missed the measured gap by 0.3 eV on average.", "The remaining notes are on the crystal's structure and ground state.", "Nearly all the compounds of Cm and Ra from which the hull is built are copies of like elements' compounds, so a missing competing phase is likelier than usual.", "The gap in r²SCAN is typically 20 to 30% too narrow, by our tests.", "With spin–orbit coupling a gap in r²SCAN is usually too narrow, so it needn't be nearer the real one than the gap without.", "r²SCAN can choose the wrong magnetic order, or give one to a crystal that really has none."], "structure": {"cell": {"a": 7.445, "b": 6.223, "c": 7.625, "beta": 117.72}, "sites": [["Ra", "2e", 0.1652, 0.25, 0.3655], ["Ra", "2e", 0.6257, 0.25, 0.8836], ["Al", "2e", 0.6669, 0.25, 0.3375], ["Cm", "2e", 0.1065, 0.25, 0.8527], ["O", "2a", 0, 0, 0], ["O", "2e", 0.4027, 0.25, 0.1733], ["O", "2e", 0.7457, 0.25, 0.5946], ["O", "4f", 0.2349, 0.5185, 0.7254]], "relaxed_in": "r²SCAN", "starting_structure": "a guess, made by putting other elements into another crystal's structure, with its cell estimated from like compounds, by learned potentials and a fit to DFT's volumes"}, "values": {"refractive_index_at_long_wavelengths": 1.92, "electronic_permittivity": 3.7, "refractive_index_at_589_nm": 1.96, "refractive_index_at_589_nm_by_polarisation": {"at 53° from a": 1.94, "along b": 1.96, "at 25° from c": 1.98}, "birefringence_at_long_wavelengths": 0.039, "birefringence_at_589_nm": 0.042, "abbe_number": 39, "onset_of_direct_absorption_at_1_per_μm_eV": 4.25, "onset_above_band_gap_eV": 0.4, "onset_of_direct_absorption_at_10_per_μm_eV": 5.55, "direct_absorption_at_589_nm_per_μm": 0, "efficiency_of_an_ideal_solar_cell_0.5_μm_thick_by_direct_absorption_percent": 0.0}, "ground_state": {"method": "r²SCAN", "program": "dft", "energy_above_hull_meV_per_atom": 0, "magnetic_order": "antiferromagnetic"}, "notes_on_the_results": {"notes": ["Every transition is moved up by 1.20 eV, which makes the least direct gap 3.85 eV, as in HSE06. That is also its band gap.", "The transition across r²SCAN's least direct gap, at Γ, is weak: its Kane energy 2|p|²/m is 0.10 eV, as a mean over polarisations. The first transition at that point whose mean Kane energy is 1 eV or more lies 2.04 eV higher.", "Direct absorption that is under 1 per μm, but can still matter in a thick piece, begins at the least direct gap of 3.85 eV.", "Some polarisation reaches 1 per μm at 4.08 eV, and at 5.06 eV all of them do, a spread of 0.98 eV. The first polarisation lies at 24° from c and the last along b, 90° apart.", "Up to 11 eV, the mean ε₂, smoothed by 0.1 eV, has a peak of 4.5 at 9.0 eV.", "The remaining notes are on the crystal's structure and ground state.", "The crystal's relaxation began in space group P2_1 with 18 atoms in the primitive cell, and ended within 0.03 Å of the higher symmetry of space group P2_1/m."]}, "run_times": {"this_property": ["HSE06 single point with band energies (18 atoms, 30 k-points, bands at 6 k-points, spin-polarised): 12 min on 32 vCPUs (Intel Xeon).", "r²SCAN single point with independent-particle optics, 2 runs (18 atoms, 120 k-points, spin-polarised): 93 s (1 k-point for the optics, 75 empty bands) and 26 min (107 empty bands, k·p interpolation between the k-points) on 16 vCPUs (Intel Xeon).", "Together these used 14 vCPU-hours."]}}